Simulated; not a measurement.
{"material": "amorphous Hf₃₁Ta₂₆Sr₂₃Si₂₀ oxide", "family": "amorphous high-κ oxides", "design": {"base": "Ta", "second": "Sr", "second_percent": 23, "third": "Si", "third_percent": 20, "fourth": "Hf", "fourth_percent": 31, "nitrogen": 0}, "nominal_atomic_percent": {"Hf": 10.69, "O": 65.52, "Si": 6.9, "Sr": 7.93, "Ta": 8.97}, "method": "One cell of this glass, which learned potentials quenched from the melt and DFT then relaxed. One cell's values scatter about the glass's. Springs kept the hot anions from pairing. So fast a quench leaves more disorder than a real glass has, and the composition may really crystallise or unmix. VASP then calculated the cells in r²SCAN+rVV10 at one k-point, without spin. A cell counts as relaxed if no force is over 0.15 eV/Å. A learned potential proposes how the ions follow a strain or a field, and directions in which it slides are pinned. That can leave one cell's modulus a fifth too high. The moduli are Voigt's averages, an upper bound. Neighbours are counted within 1.32 times the cation's usual distance to its three nearest anions, and their means are over the cations. The mean bond length averages each kind of bond's median. The formation energy is from the elements' crystals and molecules, whose runs had their own cutoff and k-meshes, with no correction. The electrons' responses are plain r²SCAN's. The spectrum is of independent electrons on a finer mesh, with the empty bands raised by HSE06's shift. Tauc's line is fitted where α is 30,000 to 200,000 per cm, and no gap is given where it ends well below the cells' lowest transitions. The index is at 633 nm, from ε∞ in a finite field, with that spectrum's dispersion.", "check_against_measurements": {"summary": "Against measurements on dense films and bulk glasses of oxides and oxynitrides, this method's mean error, and its root-mean-square error in a change, were: density 1% low and 5% (45 cases); Young's modulus 18% low and 21% (29 cases); index 1% high and 3% (34 cases); dielectric constant κ 3% low and 37% (76 cases); Tauc gap 13% low and 23% (31 cases, and 1 with no value). Over amorphous materials of all sorts, they were 1% high and 2% for 50 bond lengths, and 1% high and 13% for 53 coordination numbers. No formation energy or thermal conductivity was compared.", "properties": {"density": {"bar": "met", "least_change_taken_as_resolved": "12%"}, "Young's modulus": {"bar": "missed, with an error in a change of 21% (23% among films), against a bar of 11% and 64% for predicting no change", "least_change_taken_as_resolved": "26%"}, "refractive index": {"bar": "missed, with an error in a change of 4.1% among films, against a bar of 3.5% and 19% for predicting no change", "least_change_taken_as_resolved": "7%"}, "dielectric constant κ": {"bar": "missed, with an error in a change of 37% (45% among films), against a bar of 15% and 90% for predicting no change", "least_change_taken_as_resolved": "57%"}, "Tauc gap": {"bar": "missed, with an error in a change of 23%, against a bar of 9% and 39% for predicting no change", "least_change_taken_as_resolved": "26%"}, "mean bond length": {"bar": "missed, with an error in a change of 2.7% among films, against a bar of 2% and 22% for predicting no change", "least_change_taken_as_resolved": "4%"}, "mean coordination number": {"bar": "missed, with an error in a change of 13% (15% among films), against a bar of 10% and 69% for predicting no change", "least_change_taken_as_resolved": "17%"}}}, "atoms_in_the_cell": {"Hf": 11, "O": 64, "Si": 7, "Sr": 8, "Ta": 8}, "density_g_per_cm3": 6.538, "youngs_modulus_gpa": 99.556, "mean_coordination": 5.912, "mean_bond_length_angstrom": 2.144, "formation_energy_ev_per_atom": -3.373, "static_dielectric_constant": 13.732, "refractive_index": 1.891, "tauc_gap_ev": 5.193, "bulk_modulus_gpa": 87.268, "shear_modulus_gpa": 38.002, "electronic_dielectric_constant": 3.479, "hse06_gap_between_levels_at_gamma_ev": 4.99, "failures": [], "structure_from_the_learned_potential": {"cubic_cell_side_angstrom": 11.084, "positions_angstrom": {"Hf": [[2.31, 10.378, 1.3], [0.469, 7.992, 9.939], [9.85, 10.692, 4.972], [0.94, 4.332, 10.23], [9.068, 2.69, 10.696], [1.227, 1.332, 10.228], [3.861, 2.029, 1.95], [11.049, 1.739, 2.305], [1.936, 10.106, 7.431], [10.224, 0.047, 8.153], [4.601, 10.325, 9.823]], "O": [[7.571, 8.238, 3.638], [2.855, 8.763, 2.579], [3.656, 1.649, 4.152], [5.943, 6.101, 3.775], [9.866, 7.284, 1.694], [2.612, 10.943, 10.476], [1.979, 1.461, 1.357], [0.176, 10.912, 1.354], [5.488, 8.332, 2.314], [5.434, 4.038, 9.174], [5.105, 1.051, 8.91], [6.46, 5.47, 6.454], [9.585, 8.447, 10.55], [5.697, 2.458, 3.121], [4.622, 2.215, 0.226], [6.071, 0.325, 4.544], [0.433, 9.618, 8.856], [7.11, 2.699, 0.411], [3.697, 9.766, 8.183], [6.109, 9.108, 9.092], [4.049, 0.023, 2.074], [10.736, 6.115, 10.342], [6.002, 8.081, 5.765], [1.878, 8.209, 6.563], [8.396, 6.173, 9.232], [8.448, 6.982, 5.731], [9.326, 0.958, 6.596], [3.801, 4.592, 4.987], [1.833, 2.665, 5.594], [5.448, 2.354, 6.042], [1.124, 4.918, 8.204], [1.17, 0.833, 8.199], [8.225, 9.676, 5.662], [2.05, 5.317, 0.389], [1.241, 5.515, 5.589], [8.851, 4.681, 0.407], [3.804, 6.036, 7.218], [7.208, 7.647, 10.819], [3.954, 6.481, 1.555], [7.406, 6.348, 1.748], [8.525, 10.229, 8.784], [9.222, 1.943, 1.498], [9.075, 4.816, 6.916], [2.227, 7.258, 9.191], [3.625, 7.374, 4.753], [10.157, 3.829, 9.238], [0.079, 10.231, 6.334], [8.52, 9.93, 1.106], [1.796, 5.876, 3.023], [1.159, 0.651, 3.863], [0.171, 2.882, 0.335], [10.27, 1.09, 9.88], [3.883, 8.939, 0.263], [2.77, 0.039, 5.87], [8.293, 4.453, 4.601], [9.677, 1.222, 3.853], [6.409, 10.759, 10.958], [7.737, 2.123, 9.14], [10.947, 7.084, 7.905], [0.529, 3.412, 3.445], [2.205, 2.912, 9.64], [0.919, 8.707, 0.68], [10.368, 9.362, 3.422], [3.173, 3.975, 2.449]], "Si": [[7.546, 8.263, 5.279], [2.759, 5.414, 1.788], [7.969, 5.405, 5.827], [2.238, 1.218, 4.905], [6.61, 7.237, 2.809], [4.022, 8.098, 1.629], [5.325, 1.763, 4.577]], "Sr": [[1.136, 7.799, 4.263], [7.478, 4.046, 2.434], [10.11, 3.025, 5.538], [7.135, 0.568, 2.079], [6.879, 0.47, 7.118], [4.424, 9.668, 4.436], [5.91, 6.516, 8.794], [3.656, 3.207, 7.521]], "Ta": [[1.95, 6.557, 7.496], [10.195, 9.203, 1.526], [1.965, 4.363, 4.324], [9.936, 5.556, 8.429], [4.815, 6.185, 5.388], [8.792, 6.553, 0.253], [7.629, 9.455, 10.275], [5.999, 2.466, 9.934]]}}, "structure_relaxed_by_dft": {"cubic_cell_side_angstrom": 11.064, "positions_angstrom": {"Hf": [[2.302, 10.378, 1.317], [0.478, 7.977, 9.921], [9.798, 10.669, 4.977], [0.921, 4.322, 10.223], [9.045, 2.67, 10.678], [1.224, 1.327, 10.213], [3.856, 2.036, 1.953], [11.039, 1.744, 2.293], [1.933, 10.088, 7.417], [10.214, 0.057, 8.137], [4.587, 10.317, 9.803]], "O": [[7.563, 8.206, 3.657], [2.852, 8.756, 2.577], [3.672, 1.665, 4.153], [5.928, 6.072, 3.766], [9.859, 7.279, 1.69], [2.614, 10.923, 10.461], [1.988, 1.476, 1.332], [0.177, 10.911, 1.317], [5.487, 8.323, 2.319], [5.412, 4.04, 9.163], [5.065, 1.066, 8.866], [6.434, 5.426, 6.449], [9.572, 8.434, 10.527], [5.699, 2.467, 3.111], [4.618, 2.181, 0.224], [6.073, 0.326, 4.536], [0.438, 9.61, 8.839], [7.094, 2.696, 0.406], [3.699, 9.746, 8.156], [6.096, 9.098, 9.066], [4.055, 0.031, 2.086], [10.714, 6.11, 10.329], [5.975, 8.023, 5.774], [1.864, 8.204, 6.537], [8.383, 6.165, 9.236], [8.43, 6.947, 5.752], [9.288, 0.951, 6.581], [3.799, 4.557, 4.981], [1.814, 2.64, 5.572], [5.47, 2.364, 6.038], [1.053, 4.932, 8.2], [1.173, 0.839, 8.179], [8.19, 9.639, 5.698], [2.029, 5.331, 0.392], [1.244, 5.507, 5.595], [8.849, 4.662, 0.406], [3.787, 6.033, 7.197], [7.19, 7.647, 10.808], [3.959, 6.472, 1.551], [7.404, 6.341, 1.74], [8.527, 10.2, 8.755], [9.193, 1.927, 1.507], [9.034, 4.772, 6.934], [2.227, 7.241, 9.175], [3.61, 7.359, 4.734], [10.132, 3.808, 9.238], [0.089, 10.236, 6.297], [8.495, 9.932, 1.078], [1.786, 5.882, 3.026], [1.239, 0.622, 3.774], [0.166, 2.869, 0.343], [10.251, 1.081, 9.869], [3.893, 8.935, 0.262], [2.773, 0.036, 5.857], [8.29, 4.428, 4.601], [9.722, 1.225, 3.865], [6.389, 10.781, 10.898], [7.721, 2.108, 9.11], [10.924, 7.099, 7.896], [0.535, 3.403, 3.434], [2.195, 2.92, 9.622], [0.925, 8.694, 0.685], [10.337, 9.366, 3.411], [3.162, 3.977, 2.446]], "Si": [[7.524, 8.225, 5.299], [2.747, 5.421, 1.788], [7.946, 5.368, 5.837], [2.251, 1.207, 4.875], [6.6, 7.214, 2.81], [4.021, 8.091, 1.627], [5.335, 1.776, 4.569]], "Sr": [[1.117, 7.812, 4.246], [7.478, 4.034, 2.433], [10.104, 3.013, 5.538], [7.079, 0.564, 2.051], [6.866, 0.473, 7.107], [4.42, 9.652, 4.439], [5.892, 6.51, 8.791], [3.652, 3.155, 7.51]], "Ta": [[1.928, 6.554, 7.466], [10.177, 9.196, 1.506], [1.971, 4.355, 4.318], [9.932, 5.539, 8.415], [4.804, 6.171, 5.385], [8.777, 6.535, 0.25], [7.618, 9.444, 10.245], [5.985, 2.46, 9.907]]}}, "run_times": ["melt and quench on the learned potential PET-MAD-S 1.6 (with VASP's single points, to correct its pressure), 6 runs (98 to 102 atoms): 6,413 to 8,268 s each on 4 vCPUs (AMD EPYC).", "r²SCAN+rVV10 relaxation in VASP, 6 runs (98 to 102 atoms): 409 to 2,184 s each on 16 vCPUs (AMD EPYC, Intel Xeon).", "r²SCAN response to a field in VASP, 4 runs (98 to 102 atoms): 995 to 2,995 s each on 16 vCPUs (AMD EPYC, Intel Xeon).", "r²SCAN+rVV10 force constants in VASP, 4 runs (98 to 102 atoms): 769 to 1,602 s each on 16 vCPUs (AMD EPYC).", "r²SCAN+rVV10 elastic constants in VASP, 5 runs (98 to 102 atoms): 1,031 to 1,876 s each on 16 vCPUs (AMD EPYC).", "HSE06 levels in VASP, 4 runs (98 to 102 atoms): 220 to 429 s each on 16 vCPUs (AMD EPYC).", "r²SCAN optical spectrum in VASP, 4 runs (98 to 102 atoms): 550 to 794 s each on 16 vCPUs (AMD EPYC, Intel Xeon).", "r²SCAN response to a field in VASP (again, by damped steps, as the Born charges had missed their sum rule) (102 atoms): 1,980 s on 16 vCPUs (Intel Xeon).", "r²SCAN+rVV10 elastic constants in VASP, with no result: 1,473 s on 16 vCPUs (Intel Xeon)."]}